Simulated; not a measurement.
{"material": "Pnnm CuSe₂(010) on P4/mmm MnIr(110)", "family": "joints between two conductors", "design": {"substrate": "MnIr", "film": "CuSe2", "fit": 1}, "method": "One abrupt interface between two stoichiometric slabs in vacuum, at 0 K, with the film strained to the substrate. Indices are on the axes of each space group's standard setting. Each crystal was relaxed beforehand in r²SCAN+rVV10 in VASP. The learned potential PET-MAD ranked its faces and endings, and with D3 chose the arrangement, and but for magnetic metals and some other magnets set the film's thinning and inner displacements and each slab's far face, which DFT holds as they are. r²SCAN+rVV10 in our DFT code (PAW, 480 eV, dipole correction) relaxed up to 6 Å on each side of the interface, and the same atoms of each slab alone, for up to three pairs of endings. The values are those of the pair with the highest work of separation less the cost of its two cuts, which is the potential's less what the bare slabs gain in DFT.", "check_against_measurements": {"summary": "The works were compared with published values for 30 pairs. The 6 pairs of solid elements, whose values rest on estimated surface energies, were 0.27 J/m² off (root mean square), but the 24 of a metal on a carbide, nitride or boride, mostly measured as liquid drops and then raised by 28% (the median by which the solid metals' calculated surface energies exceed their liquids' measured surface tensions), were 1.3 J/m² too high on average, and their differences hardly beat predicting none (1.15 against 1.26 J/m²). The work functions of 41 faces, nearly all of elements, were 0.31 eV off, and 0.11 eV too low on average. Works between other compounds, and the distance, are unchecked. About a fifth of the library was added after this comparison: most of its magnets, ordered alloys and semimetals, every crystal of over 24 atoms, and those with Pr, Nd or a noble gas.", "properties": {"work of separation": {"bar": "missed, with an error in a change of 1.18 J/m², against a bar of 0.45 and 1.44 for predicting no change", "least_change_taken_as_resolved": "1.45 J/m²"}, "contact potential": {"bar": "missed, with an error in a change of 0.41 eV, against a bar of 0.30 and 0.82 for predicting no change", "least_change_taken_as_resolved": "0.45 eV"}}}, "warnings": ["r²SCAN often makes a magnetic metal's moments too large, as it may MnIr's.", "Nothing tests how far the two crystals would react in time, or whether this interface could be grown. Other faces, endings or oxygen contents can give very different values."], "caution": "Some of these results are doubtful; see the notes after them.", "substrate": {"formula": "MnIr", "space_group": "P4/mmm", "lattice_lengths_A": [2.728, 2.728, 3.598], "face": "(110)", "cells_in_the_ending": 1, "outer_planes_before_relaxing": "MnIr, MnIr at 1.9 Å", "on_the_relaxed_bare_face": "each element's outermost atom lies at a depth of 0.0 Å for Mn and 0.1 Å for Ir", "bare_work_function_eV": 4.88}, "film": {"formula": "CuSe2", "space_group": "Pnnm", "lattice_lengths_A": [5.006, 6.195, 3.737], "face": "(010)", "cells_in_the_ending": 1, "outer_planes_before_relaxing": "Se, Cu at 0.7 Å, Se at 1.4 Å", "on_the_relaxed_bare_face": "each element's outermost atom lies at a depth of 0.0 Å for Se and 0.9 Å for Cu", "note": "The lattice lengths are the unstrained crystal's, and the bare levels the strained film's.", "bare_work_function_eV": 5.24}, "fit": "3 cells of CuSe₂(010) on 4 of MnIr(110), with [001] along [001], in 55.5 Å² and 84 atoms; the film is strained by +2.8% and −3.7% in the plane and +1.0% along its normal", "values": {"work_of_separation_J_per_m2": 3.0, "shortest_distance_across_A": 2.44, "contact_potential_eV": 0.36}, "standard_errors": {}, "definitions": {"work_of_separation_J_per_m2": "The energy to part the interface into two relaxed slabs, with the film still strained.", "shortest_distance_across_A": "The shortest distance between an atom of the substrate and one of the film.", "contact_potential_eV": "The film's work function less the substrate's, on the bare faces that join."}, "search": ["the learned potential PET-MAD, with D3's dispersion, relaxed 32 placings, and has a work of separation of 3.32 J/m² for this one", "MnIr ends, before relaxing and in one cell of its face, in MnIr, MnIr at 1.9 Å", "CuSe₂ ends, before relaxing and in one cell of its face, in Se, Cu at 0.7 Å, Se at 1.4 Å", "MnIr's (110) is (100) on the fcc-like axes that are often used for it", "the potential has no spin, and was given V in place of Mn", "in the search, magnetic MnIr kept its bulk's structure throughout"], "other_endings": [], "bonding": "shortest distance across 2.44 Å (Se–Mn, the film's atom first); contacts within 1.17 times their covalent radii and 0.7 Å of both atoms' shortest: Se–Mn 12.6 per nm² at 2.44–2.82 Å, Se–Ir 16.2 per nm² at 2.46–2.88 Å, Cu–Ir 3.6 per nm² at 2.63–2.94 Å, Cu–Mn 3.6 per nm² at 2.71–2.75 Å", "magnetism": ["bulk MnIr is antiferromagnetic, with 3.4 µB on Mn, which came lowest from 6 collinear starts in VASP's r²SCAN before it was relaxed, by 252 meV for each magnetic atom; longer and non-collinear orders weren't tried, and the real crystal's may differ", "in our DFT code's spheres, which differ from VASP's, its magnetic atoms nearest the interface have 3.3 to 3.6 µB on Mn, against 3.9 µB on Mn at the bare face; inside the slab they have 3.4 µB on Mn", "MnIr's cells are counted as magnetic ones, and its slab's moments needn't cancel", "with spins started as in the bulk, the joined cell has 0.3 µB, and its parts 0.5"], "moments_of_the_structures_atoms_bohr_magnetons": [0.08, -3.86, 3.52, 0.11, 0.03, -3.35, 3.4, -0.0, -0.02, -3.39, 3.26, 0.06, 0.07, -3.87, 3.51, 0.08, -0.0, -3.38, 3.39, -0.03, -0.01, -3.35, 3.62, 0.06, 0.07, -3.86, 3.51, 0.11, -0.02, -3.36, 3.41, 0.01, -0.0, -3.41, 3.63, 0.12, 0.09, -3.86, 3.51, 0.12, 0.02, -3.35, 3.41, -0.0, 0.01, -3.33, 3.32, -0.04, -0.0, -0.0, -0.0, 0.0, 0.0, 0.0, -0.0, -0.01, -0.01, -0.03, -0.03, -0.08, -0.0, -0.0, -0.0, -0.0, 0.0, -0.0, -0.0, -0.0, -0.01, 0.01, -0.03, -0.06, -0.0, -0.0, -0.0, 0.0, -0.0, -0.0, 0.0, -0.0, -0.01, -0.0, -0.02, -0.02], "structure": {"cell_A": [[3.598, 0.0, 0.0], [0.0, 15.434, 0.0], [0.0, 0.0, 35.84]], "symbols": "Ir Mn Mn Ir Ir Mn Mn Ir Ir Mn Mn Ir Ir Mn Mn Ir Ir Mn Mn Ir Ir Mn Mn Ir Ir Mn Mn Ir Ir Mn Mn Ir Ir Mn Mn Ir Ir Mn Mn Ir Ir Mn Mn Ir Ir Mn Mn Ir Se Cu Se Se Cu Se Se Cu Se Se Cu Se Se Cu Se Se Cu Se Se Cu Se Se Cu Se Se Cu Se Se Cu Se Se Cu Se Se Cu Se", "substrate_atoms": 48, "positions_from_the_learned_potential_A": [[1.8, 0.0, 6.53], [0.0, 1.93, 6.53], [0.0, 0.0, 8.46], [1.8, 1.93, 8.46], [1.8, 0.0, 10.39], [0.0, 1.93, 10.39], [0.0, 0.0, 12.32], [1.8, 1.93, 12.32], [1.8, 0.0, 14.25], [0.0, 1.93, 14.25], [0.0, 0.0, 16.18], [1.8, 1.93, 16.18], [1.8, 3.86, 6.53], [0.0, 5.79, 6.53], [0.0, 3.86, 8.46], [1.8, 5.79, 8.46], [1.8, 3.86, 10.39], [0.0, 5.79, 10.39], [0.0, 3.86, 12.32], [1.8, 5.79, 12.32], [1.8, 3.86, 14.25], [0.0, 5.79, 14.25], [0.0, 3.86, 16.18], [1.8, 5.79, 16.18], [1.8, 7.72, 6.53], [0.0, 9.65, 6.53], [0.0, 7.72, 8.46], [1.8, 9.65, 8.46], [1.8, 7.72, 10.39], [0.0, 9.65, 10.39], [0.0, 7.72, 12.32], [1.8, 9.65, 12.32], [1.8, 7.72, 14.25], [0.0, 9.65, 14.25], [0.0, 7.72, 16.18], [1.8, 9.65, 16.18], [1.8, 11.58, 6.53], [0.0, 13.5, 6.53], [0.0, 11.58, 8.46], [1.8, 13.5, 8.46], [1.8, 11.58, 10.39], [0.0, 13.5, 10.39], [0.0, 11.58, 12.32], [1.8, 13.5, 12.32], [1.8, 11.58, 14.25], [0.0, 13.5, 14.25], [0.0, 11.58, 16.18], [1.8, 13.5, 16.18], [1.87, 13.17, 29.31], [0.07, 14.6, 28.37], [1.87, 0.91, 28.0], [0.06, 13.7, 26.09], [1.87, 1.78, 25.45], [0.07, 0.16, 24.71], [1.94, 12.85, 23.15], [0.15, 14.41, 22.59], [1.7, 1.24, 21.3], [0.05, 14.08, 20.25], [3.52, 1.98, 19.82], [1.8, 15.37, 17.84], [1.87, 8.02, 29.31], [0.07, 9.46, 28.37], [1.87, 11.2, 28.0], [0.06, 8.56, 26.09], [1.87, 12.07, 25.45], [0.07, 10.45, 24.71], [1.87, 7.84, 22.76], [0.07, 9.49, 22.44], [1.88, 10.96, 21.65], [0.05, 8.97, 18.34], [1.84, 12.64, 20.03], [1.8, 11.72, 17.86], [1.87, 2.88, 29.31], [0.07, 4.31, 28.37], [1.87, 6.06, 28.0], [0.06, 3.41, 26.09], [1.87, 6.92, 25.45], [0.07, 5.31, 24.71], [1.84, 2.99, 22.84], [0.05, 4.63, 22.3], [1.86, 6.01, 21.29], [1.74, 2.97, 18.46], [1.83, 7.47, 18.17], [3.6, 5.56, 17.93]], "relaxed_positions_A": [[1.8, 0.0, 6.53], [0.0, 1.93, 6.53], [0.0, 0.0, 8.46], [1.8, 1.93, 8.46], [1.8, 0.0, 10.39], [0.0, 1.93, 10.39], [0.0, 0.01, 12.3], [1.8, 1.95, 12.31], [1.8, 0.03, 14.23], [-0.0, 1.95, 14.27], [0.0, -0.01, 16.1], [1.8, 1.91, 16.24], [1.8, 3.86, 6.53], [0.0, 5.79, 6.53], [0.0, 3.86, 8.46], [1.8, 5.79, 8.46], [1.8, 3.86, 10.39], [0.0, 5.79, 10.39], [-0.0, 3.87, 12.33], [1.8, 5.79, 12.32], [1.8, 3.86, 14.28], [-0.0, 5.79, 14.26], [-0.0, 3.79, 16.19], [1.8, 5.79, 16.18], [1.8, 7.72, 6.53], [0.0, 9.65, 6.53], [0.0, 7.72, 8.46], [1.8, 9.65, 8.46], [1.8, 7.72, 10.39], [0.0, 9.65, 10.39], [-0.0, 7.71, 12.33], [1.8, 9.63, 12.33], [1.8, 7.73, 14.28], [-0.0, 9.64, 14.31], [0.0, 7.71, 16.18], [1.79, 9.69, 16.3], [1.8, 11.58, 6.53], [0.0, 13.5, 6.53], [0.0, 11.58, 8.46], [1.8, 13.5, 8.46], [1.8, 11.58, 10.39], [0.0, 13.5, 10.39], [0.0, 11.56, 12.31], [1.8, 13.5, 12.3], [1.8, 11.55, 14.24], [0.0, 13.51, 14.21], [0.0, 11.62, 16.11], [1.8, 13.52, 16.07], [1.86, 13.11, 29.33], [0.06, 14.55, 28.39], [1.86, 0.86, 28.02], [0.06, 13.65, 26.11], [1.86, 1.72, 25.47], [0.06, 0.11, 24.74], [1.91, 12.82, 23.14], [0.11, 14.39, 22.58], [1.73, 1.16, 21.38], [0.03, 14.08, 20.22], [3.55, 1.89, 19.89], [1.81, 15.32, 17.75], [1.86, 7.97, 29.33], [0.06, 9.4, 28.39], [1.86, 11.15, 28.02], [0.06, 8.5, 26.11], [1.86, 12.01, 25.47], [0.06, 10.4, 24.74], [1.86, 7.8, 22.76], [0.07, 9.45, 22.45], [1.87, 10.91, 21.65], [0.04, 9.02, 18.41], [1.83, 12.61, 20.02], [1.8, 11.77, 17.79], [1.86, 2.82, 29.33], [0.06, 4.26, 28.39], [1.86, 6.0, 28.02], [0.06, 3.36, 26.11], [1.86, 6.87, 25.47], [0.06, 5.25, 24.74], [1.83, 2.98, 22.87], [0.04, 4.55, 22.29], [1.85, 5.93, 21.3], [1.76, 2.86, 18.58], [1.83, 7.46, 18.21], [3.6, 5.55, 17.98]], "largest_force_eV_per_A": 0.061}, "notes_on_the_results": {"warnings": ["The joined cell has rearranged, moving an atom of Se in CuSe₂ by 2.4 Å, and another search could end elsewhere.", "The crystals have begun to react or mix, and the values include that. These atoms have lost at least half of their shortest bonds to their own crystal, and are bonded to the other: 2 Se of CuSe₂ (from Cu to Mn) and 2 Se of CuSe₂ (from Cu to Ir).", "In the joined cell, through much of the slab of CuSe₂, some distances between neighbours have changed by about 0.5 Å beyond any strain, so it may no longer have the structure that is named."]}, "run_times": ["structure search with the learned potential PET-MAD and D3 (84 atoms): 171 s on 16 vCPUs (AMD EPYC).", "r²SCAN+rVV10 relaxation of a slab in our DFT code, 3 runs (36 to 84 atoms): 104 to 959 s each on 16 vCPUs (AMD EPYC, Intel Xeon).", "r²SCAN+rVV10 single point of a slab in our DFT code, 3 runs (36 to 84 atoms): 33 to 453 s each on 16 vCPUs (AMD EPYC, Intel Xeon)."]}